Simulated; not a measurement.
{"material": "amorphous Sr₀.₈Ti₀.₂O₁.₂ on GaN", "family": "amorphous insulators on GaN and silicon carbide", "design": {"channel": "GaN", "host": "Sr", "guest": "Ti", "share": 0.2, "nitrogen": 0}, "what": "one cell of amorphous Sr₀.₈Ti₀.₂O₁.₂", "formula": "Sr36Ti9O54", "method": "Quenched from the melt with the learned potential PET-MAD, which also gave the vibrations, and relaxed with its cell in r²SCAN (our DFT code). The gap with vibrations is from one snapshot, so its difference from the gap at rest is noisy. A gap is at Γ. It passes over one filled level for every 20 anions, and up to as many empty ones that are spread over fewer than ten atoms. The optical permittivity is from r²SCAN in VASP.", "check_against_measurements": {"summary": "Barriers for holes were compared with 18 photoemission values from three groups, mostly of simple oxides on GaN. A change of insulator within one group's values was 0.63 eV off, against 1.03 eV for predicting no change, but among the metal oxides alone it was hardly better than predicting no change. Barriers for electrons failed the same check (1.6 eV off, no better than no change), and oxynitrides, the interface's own dipole and the other properties are unchecked.", "properties": {"barrier for holes": {"bar": "missed, with an error in a change of 0.63 eV, where 0.5 was allowed and predicting no change gives 1.03", "least_change_taken_as_resolved": "0.65 eV"}}, "failed": {"barrier for electrons": "an error in a change of 1.63 eV, against a bar of 0.50 and 1.60 for predicting no change"}}, "known_limit": "Against 12 measured cases on GaN and SiC, ten of this method's conduction edges were within about 0.8 eV, as often high as low. MgO's was about 3 eV too low, and that of an oxide of Al and Ti 1.5 eV too high. So a change in the barrier for electrons between insulators was no better than predicting none.", "caveats": ["By our own rule, a cell is partly crystallised if its cations' strongest Bragg peak is over half a perfect crystal's. Glassy ones have 0.15 to 0.4 of it, and some lie between.", "The hybrid's gaps of these glasses can miss those of real films by about 2 eV either way. Silica's is 9.9 eV against a measured 8.9 (Afanas'ev and Stesmans, 2000), and MgO's barriers on GaN are 2.3 eV for holes and 0.1 for electrons, against a measured 1.2 and 2.8 (Supardan and colleagues, 2019)."], "quench_ps": 13.8, "partly_crystallised": false, "density_g_cm3": 4.066, "optical_permittivity_zz": 3.246, "gap_ev": {"r2scan": 3.02, "hse06": 3.974, "dielectric_dependent_pbe0": 5.195, "dielectric_dependent_pbe0_with_vibrations": 4.892}, "cations": {"Sr": {"anions_around": 5.556, "median_bond_angstrom": 2.529}, "Ti": {"anions_around": 4.0, "median_bond_angstrom": 1.815}}, "largest_force_left_ev_angstrom": 0.058, "structure_from_learned_potential": {"lattice_angstrom": [[12.285, 0.0, 0.0], [0.0, 12.285, 0.0], [0.0, 0.0, 12.285]], "sites_fractional": [["O", 0.3459, 0.7632, 0.4662], ["Sr", 0.9274, 0.8245, 0.3486], ["Sr", 0.6499, 0.3892, 0.2303], ["Sr", 0.2044, 0.2282, 0.6175], ["Ti", 0.3665, 0.6917, 0.1037], ["O", 0.0485, 0.8422, 0.7675], ["Ti", 0.4355, 0.1326, 0.5146], ["Sr", 0.3813, 0.9092, 0.3346], ["Sr", 0.8301, 0.5577, 0.5184], ["Sr", 0.4423, 0.872, 0.5984], ["O", 0.4682, 0.3293, 0.2222], ["O", 0.7577, 0.4065, 0.3936], ["Sr", 0.132, 0.3389, 0.8806], ["Sr", 0.3151, 0.6129, 0.6122], ["O", 0.8505, 0.7607, 0.1744], ["O", 0.0118, 0.7035, 0.0035], ["O", 0.8248, 0.0112, 0.7527], ["O", 0.3158, 0.5804, 0.1868], ["Sr", 0.8394, 0.5695, 0.245], ["O", 0.0313, 0.8477, 0.5305], ["Sr", 0.1552, 0.9099, 0.1134], ["Sr", 0.4764, 0.3521, 0.7796], ["O", 0.7427, 0.2349, 0.1354], ["O", 0.0553, 0.253, 0.4795], ["O", 0.3659, 0.2, 0.0291], ["Sr", 0.0884, 0.4466, 0.4391], ["O", 0.9119, 0.0392, 0.3539], ["Sr", 0.6496, 0.7891, 0.208], ["O", 0.9807, 0.6106, 0.404], ["Sr", 0.8869, 0.2533, 0.3729], ["O", 0.9555, 0.4475, 0.6255], ["O", 0.0603, 0.5271, 0.8373], ["Sr", 0.9254, 0.2553, 0.6733], ["O", 0.9609, 0.9432, 0.0438], ["Ti", 0.3536, 0.1455, 0.8926], ["O", 0.0683, 0.1032, 0.6861], ["O", 0.3272, 0.0477, 0.5728], ["Sr", 0.3586, 0.1594, 0.2156], ["O", 0.4698, 0.5615, 0.7254], ["Ti", 0.0674, 0.5142, 0.6915], ["O", 0.5659, 0.838, 0.422], ["Ti", 0.6817, 0.7739, 0.4857], ["Sr", 0.1637, 0.7119, 0.8662], ["O", 0.2132, 0.2842, 0.2844], ["Ti", 0.1066, 0.3288, 0.1896], ["O", 0.5662, 0.1076, 0.5726], ["Sr", 0.1584, 0.7157, 0.4207], ["O", 0.7645, 0.884, 0.5331], ["O", 0.6739, 0.6217, 0.8205], ["Sr", 0.3562, 0.3772, 0.3745], ["O", 0.8012, 0.777, 0.9467], ["O", 0.7963, 0.1866, 0.5357], ["Sr", 0.6495, 0.3039, 0.526], ["O", 0.1635, 0.388, 0.0656], ["O", 0.5354, 0.386, 0.9616], ["O", 0.4615, 0.0931, 0.3754], ["O", 0.2976, 0.2549, 0.8074], ["O", 0.2667, 0.0271, 0.8856], ["O", 0.2416, 0.0134, 0.2497], ["Sr", 0.8861, 0.32, 0.0426], ["O", 0.8934, 0.6851, 0.6775], ["O", 0.6491, 0.6588, 0.584], ["O", 0.2489, 0.7508, 0.0374], ["O", 0.6131, 0.5814, 0.2121], ["O", 0.9618, 0.2504, 0.8741], ["Sr", 0.4459, 0.6381, 0.3424], ["Sr", 0.3735, 0.4166, 0.0736], ["Sr", 0.4705, 0.747, 0.8416], ["Sr", 0.6377, 0.0562, 0.7435], ["O", 0.3147, 0.7797, 0.7348], ["Sr", 0.5732, 0.2138, 0.0343], ["Sr", 0.8394, 0.0589, 0.1672], ["O", 0.8163, 0.4984, 0.053], ["Sr", 0.9778, 0.0462, 0.8582], ["O", 0.4402, 0.7804, 0.198], ["Sr", 0.8758, 0.5944, 0.8909], ["O", 0.7569, 0.7083, 0.3819], ["Sr", 0.1113, 0.6153, 0.1542], ["Ti", 0.9067, 0.8017, 0.0438], ["O", 0.1194, 0.6506, 0.6394], ["Sr", 0.1005, 0.1061, 0.345], ["O", 0.0235, 0.4372, 0.2446], ["Ti", 0.614, 0.5651, 0.7005], ["O", 0.1015, 0.7846, 0.2504], ["O", 0.68, 0.9753, 0.2246], ["O", 0.18, 0.4266, 0.6675], ["O", 0.5739, 0.8751, 0.7415], ["Sr", 0.6728, 0.028, 0.4071], ["O", 0.4465, 0.6305, 0.9979], ["O", 0.4085, 0.2777, 0.5361], ["O", 0.2729, 0.5354, 0.4342], ["Sr", 0.6291, 0.5505, 0.0096], ["Sr", 0.9136, 0.0191, 0.569], ["Sr", 0.2056, 0.9581, 0.7112], ["O", 0.0118, 0.2147, 0.1813], ["Ti", 0.0143, 0.7624, 0.6492], ["O", 0.6496, 0.4239, 0.6773], ["O", 0.5011, 0.1503, 0.8537], ["Sr", 0.76, 0.8186, 0.756]]}, "structure_after_r2scan": {"lattice_angstrom": [[12.513, -0.086, 0.075], [-0.086, 11.845, 0.325], [0.075, 0.325, 12.27]], "sites_fractional": [["O", 0.3557, 0.7135, 0.4616], ["Sr", 0.9453, 0.8241, 0.3373], ["Sr", 0.6478, 0.3967, 0.223], ["Sr", 0.1571, 0.248, 0.5929], ["Ti", 0.366, 0.6677, 0.1028], ["O", 0.0593, 0.8488, 0.7697], ["Ti", 0.4138, 0.1411, 0.5408], ["Sr", 0.3769, 0.8711, 0.3215], ["Sr", 0.8412, 0.5708, 0.5113], ["Sr", 0.4297, 0.8544, 0.5871], ["O", 0.5091, 0.4078, 0.3586], ["O", 0.781, 0.4332, 0.374], ["Sr", 0.1305, 0.2896, 0.87], ["Sr", 0.3141, 0.5826, 0.6244], ["O", 0.8522, 0.8021, 0.1576], ["O", 0.0125, 0.6995, 0.0087], ["O", 0.8043, 0.0609, 0.7219], ["O", 0.321, 0.5548, 0.2012], ["Sr", 0.8375, 0.5846, 0.2258], ["O", 0.0298, 0.8608, 0.5243], ["Sr", 0.1858, 0.9221, 0.1051], ["Sr", 0.5022, 0.3313, 0.8022], ["O", 0.7657, 0.2446, 0.1621], ["O", 0.0169, 0.2125, 0.4667], ["O", 0.4176, 0.1767, 0.0903], ["Sr", 0.0336, 0.4254, 0.4161], ["O", 0.902, 0.0286, 0.3326], ["Sr", 0.6536, 0.8096, 0.1856], ["O", 0.9813, 0.6166, 0.3768], ["Sr", 0.8634, 0.2509, 0.3355], ["O", 0.9664, 0.4308, 0.6144], ["O", 0.0348, 0.5197, 0.8264], ["Sr", 0.8503, 0.2792, 0.7104], ["O", 0.9979, 0.9547, 0.0312], ["Ti", 0.3836, 0.1368, 0.9527], ["O", 0.1084, 0.1309, 0.7468], ["O", 0.3522, 0.0338, 0.6294], ["Sr", 0.3668, 0.1622, 0.2786], ["O", 0.4881, 0.5383, 0.7214], ["Ti", 0.0718, 0.5029, 0.6877], ["O", 0.5692, 0.8243, 0.3859], ["Ti", 0.68, 0.7775, 0.469], ["Sr", 0.1612, 0.6896, 0.867], ["O", 0.2127, 0.2899, 0.265], ["Ti", 0.1081, 0.323, 0.1679], ["O", 0.5097, 0.2215, 0.6215], ["Sr", 0.1569, 0.6969, 0.4345], ["O", 0.7386, 0.8991, 0.5249], ["O", 0.6746, 0.6374, 0.8111], ["Sr", 0.3171, 0.4149, 0.3701], ["O", 0.8356, 0.8258, 0.9156], ["O", 0.7412, 0.1798, 0.4769], ["Sr", 0.6351, 0.3408, 0.5004], ["O", 0.1645, 0.3798, 0.041], ["O", 0.5586, 0.3667, 0.0003], ["O", 0.4713, 0.0596, 0.4309], ["O", 0.3339, 0.2694, 0.8925], ["O", 0.2896, 0.0203, 0.945], ["O", 0.2572, 0.0125, 0.2629], ["Sr", 0.8945, 0.3417, 0.0421], ["O", 0.891, 0.7072, 0.6693], ["O", 0.6518, 0.6494, 0.566], ["O", 0.2492, 0.7312, 0.0401], ["O", 0.6365, 0.598, 0.193], ["O", 0.9258, 0.2428, 0.8808], ["Sr", 0.5017, 0.6164, 0.3331], ["Sr", 0.368, 0.3917, 0.0509], ["Sr", 0.4719, 0.7321, 0.8373], ["Sr", 0.6068, 0.0656, 0.7188], ["O", 0.3174, 0.7557, 0.7383], ["Sr", 0.6149, 0.1685, 0.0562], ["Sr", 0.859, 0.0538, 0.1482], ["O", 0.8113, 0.5161, 0.0381], ["Sr", 0.9563, 0.041, 0.8439], ["O", 0.4481, 0.7667, 0.1752], ["Sr", 0.8761, 0.6182, 0.8781], ["O", 0.7696, 0.7235, 0.3735], ["Sr", 0.1134, 0.6211, 0.1656], ["Ti", 0.9262, 0.8197, 0.0288], ["O", 0.1161, 0.6543, 0.6443], ["Sr", 0.0946, 0.0929, 0.3326], ["O", 0.0148, 0.4293, 0.214], ["Ti", 0.6286, 0.562, 0.6962], ["O", 0.1271, 0.7918, 0.2576], ["O", 0.6656, 0.0086, 0.1784], ["O", 0.1866, 0.4158, 0.7087], ["O", 0.563, 0.8709, 0.722], ["Sr", 0.6608, 0.035, 0.3737], ["O", 0.4341, 0.5983, 0.9945], ["O", 0.3141, 0.2276, 0.4743], ["O", 0.1939, 0.4952, 0.4835], ["Sr", 0.6296, 0.5504, 0.0009], ["Sr", 0.8875, 0.0478, 0.5347], ["Sr", 0.2252, 0.9734, 0.7669], ["O", 0.0216, 0.1989, 0.1636], ["Ti", 0.0201, 0.7763, 0.6501], ["O", 0.69, 0.4244, 0.685], ["O", 0.5161, 0.1292, 0.8837], ["Sr", 0.7518, 0.838, 0.733]]}, "run_times": ["r²SCAN and HSE06 on the channel's crystal in our DFT code (4 atoms): 11 s on 16 vCPUs (Intel Xeon).", "melt, quench and vibrations of the glass with PET-MAD, 6 runs (99 atoms): 885 to 2,100 s each on 4 vCPUs (AMD EPYC, Intel Xeon).", "r²SCAN relaxation of the glass in our DFT code, 6 runs (99 atoms): 234 to 1,157 s each on 16 vCPUs (AMD EPYC, Intel Xeon).", "levels of the glass in our DFT code, once with HSE06 and twice with dielectric-dependent PBE0, 6 runs (99 atoms): 271 to 431 s each on 16 vCPUs (AMD EPYC).", "melt and quench of the insulator on the channel with PET-MAD, 10 runs (287 atoms): 974 to 1,603 s each on 16 vCPUs (AMD EPYC, Intel Xeon).", "r²SCAN relaxation of the stack in our DFT code, 10 runs (377 atoms): 623 to 3,344 s each on 16 vCPUs (AMD EPYC, Intel Xeon)."]}